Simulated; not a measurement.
{"formula": "YTiGe", "space_group": "P4/nmm", "property": "phonon-limited electrical resistivity", "method": {"name": "An attempt at harmonic phonons and their coupling to each spin's electrons by linear response in PBEsol, without spin–orbit coupling", "program": "dft", "known_error": "It leaves out magnons and disorder of the spins, and in our tests it gave 0.24 to 0.79 times the measured resistivities of seven magnets that are ordered at 300 K, and Fe's current a polarisation of 21%, against 77% measured in a film (arXiv:2412.20531)."}, "notes": ["It's in PBEsol since the DFT code's linear response in r²SCAN doesn't take magnets.", "The remaining notes are on the crystal's structure and ground state.", "r²SCAN can give a metal moments that are too large, or that the real one lacks, and can choose the wrong order."], "caution": "The crystal's structure or ground state is in some doubt; see the notes after the results.", "structure": {"origin_choice": 2, "cell": {"a": 4.044, "c": 7.738}, "sites": [["Y", "2c", 0.25, 0.25, 0.3481], ["Ti", "2a", 0.75, 0.25, 0], ["Ge", "2c", 0.25, 0.25, 0.7594]], "relaxed_in": "r²SCAN", "starting_structure": "a measured one from the Crystallography Open Database"}, "values": {"resistivity_300K_microohm_cm": null}, "ground_state": {"method": "r²SCAN", "program": "dft", "energy_above_hull_meV_per_atom": 0, "magnetic_order": "ferromagnetic", "kind_of_order_is_decided_in_this_method": false}, "notes_on_the_results": {"notes": ["No value is given. PBEsol loses its moments, so the response would be of another state than the ground state's. Either state may be the real one.", "The remaining notes are on the crystal's structure and ground state.", "The magnetic order is undecided, since the lowest states are too close to rank with confidence."]}, "run_times": {"this_property": ["PBEsol single point, 2 runs (6 atoms, spin-polarised): 7 s (64 k-points) and 21 s (720 k-points) on 4 vCPUs (AMD EPYC).", "PBEsol relaxation (6 atoms, 294 k-points, spin-polarised, 5 steps): 21 s on 4 vCPUs (AMD EPYC).", "Together these used 3.3 vCPU-minutes."]}}